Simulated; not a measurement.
{"formula": "Ni2TiSn", "space_group": "Fm-3m", "property": "electron–phonon coupling and superconductivity", "method": {"name": "An attempt at harmonic phonons and their coupling to the electrons by linear response in r²SCAN, without spin–orbit coupling", "program": "dft", "known_error": "In our tests, several metals that have been made had an imaginary phonon in PBEsol, and of the 48 that didn't, three had one in r²SCAN."}, "structure": {"cell": {"a": 6.067}, "sites": [["Ni", "8c", 0.25, 0.25, 0.25], ["Ti", "4a", 0, 0, 0], ["Sn", "4b", 0.5, 0.5, 0.5]], "relaxed_in": "r²SCAN", "starting_structure": "a measured one from the Crystallography Open Database"}, "values": {"electron_phonon_coupling_lambda": null, "superconducting_temperature_K": null}, "ground_state": {"method": "r²SCAN", "program": "dft", "energy_above_hull_meV_per_atom": 56, "magnetic_order": "none"}, "notes_on_the_results": {"notes": ["No value is given. In r²SCAN it has an imaginary harmonic phonon, of 3.5i meV at q = (0.67, 0.67, 0) in the reciprocal axes of the cell that is given. The crystal may distort, or be held by its atoms' own motion, or the functional may be wrong. A mode this small can also come from too few k-points. In that phonon, Ni has 79% of the atoms' mean square displacement and Sn 19%. Of the mean square motion between Ni and its nearest neighbours (Ti and Sn), 12% is along the bonds and the rest across them."]}, "run_times": {"this_property": ["r²SCAN single point (4 atoms, 6×6×6 k-mesh): 4 s on 4 vCPUs (AMD EPYC).", "r²SCAN relaxation, 2 runs (4 atoms): 8 s (9×9×9 k-mesh, 3 steps) and 11 s (16×16×16 k-mesh, 2 steps) on 4 vCPUs (AMD EPYC).", "r²SCAN DFPT electron–phonon coupling with its ground state, Boltzmann resistivity and Eliashberg equations, stopped early after an imaginary phonon (4 atoms, 9×9×9 k-mesh, 3×3×3 q-mesh): 47 s on 16 vCPUs (AMD EPYC).", "Together these used 14 vCPU-minutes."]}}